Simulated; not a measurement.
{"formula": "InAsSe3", "space_group": "Cmc2_1", "property": "point defect", "of": {"defect": "As on In's site"}, "method": {"name": "DD-RSH-CAM supercell at one k-point, with the atoms held where r²SCAN+rVV10 left them after a search in PBEsol, and corrected for its size", "program": "VASP 6.6.1, with our DFT code for the band gap and the permittivities, and pydefect 0.10.1 for the correction"}, "notes": ["Charges from +2 to 0 were calculated, in a supercell of 50 atoms whose images lie 10.1 Å apart. There, at one mean-value k-point, away from Γ, VASP relaxed ten defect structures with PBEsol, and then, with r²SCAN+rVV10, the best at each charge that the defect held. A relaxation stops, often at its first step in the second functional, once it is predicted to gain under 4 meV more in the first or 8 meV in the second, and that gain is counted. One that runs out of steps may have up to 50 meV left. The size correction (after Kumagai and Oba) uses a static permittivity of 11 to 65 by axis.", "Only the nearest neighbours are listed, so longer bonds may be left out."], "caution": "Some of these results are doubtful; see the notes after them.", "structure": {"cell": {"a": 3.855, "b": 19.414, "c": 6.598}, "sites": [["In", "4a", 0, 0.162, 0], ["As", "4a", 0, 0.3522, 0.0001], ["Se", "4a", 0, 0.0791, 0.3424], ["Se", "4a", 0, 0.2502, 0.6535], ["Se", "4a", 0, 0.4164, 0.3236]], "relaxed_in": "r²SCAN+rVV10", "starting_structure": "a calculated one from the Alexandria database"}, "values": {"host_band_gap_eV": 1.25, "stable_charges": [0], "further_charges_may_be_stable": true, "transition_levels": []}, "ground_state": {"method": "r²SCAN+rVV10", "program": "our DFT code", "energy_above_hull_meV_per_atom": 4, "magnetic_order": "none"}, "notes_on_the_results": {"notes": ["VASP then ran DD-RSH-CAM on one of the defect's structures and on the perfect cell, with the atoms held. Those are the states that were stable in r²SCAN or might become so, and the hybrid hasn't tested any other charge. The valence-band top is the perfect cell's highest level, moved by r²SCAN's step from its k-point to the true top, and the gap of 1.2 eV is DD-RSH-CAM's by our DFT code. DD-RSH-CAM's share of exact exchange falls from 100% at short range to 8% at long range, which is the inverse of the crystal's electronic permittivity, and is half way between at 0.4 Å.", "The defect is neutral at every Fermi level, with no level found in the gap. No positive state was found to be stable in the gap. No negative state was found to be stable in the gap.", "Counting from the valence-band top, the study from r²SCAN+rVV10's energies, in HSE06's gap of 1.2 eV, has no level in the gap.", "At a charge of 0, it has 6 Se at 2.61 to 2.86 Å, where In had 6 Se at 2.72 to 2.86 Å.", "No run was made at a negative charge, since the search stops where PBEsol shows no level of the defect's own for more electrons, so such a state isn't ruled out.", "The remaining notes are on the crystal's structure and ground state.", "The crystal's relaxation moved far from the starting structure.", "At its size, the gap in r²SCAN+rVV10 is typically 20 to 40% too narrow, by our tests, and can be under half the real one."], "on_the_method": {"known_error": "This sort of defect wasn't checked systematically, but donors' levels deeper than 0.1 eV were 0.4 eV from measured ones on average, and anion vacancies' 0.2 eV."}}, "run_times": {"this_property": ["Our DFT code, r²SCAN DFPT permittivity and Born charges with their ground state (10 atoms, 135 k-points, 288-point k-mesh for the density and further k-points of its own for the field's response): 4.1 min on 4 vCPUs (AMD EPYC 9R45).", "Our DFT code, RPA@r²SCAN dielectric matrix at one q-point with its ground state (10 atoms, 4 k-points, 1,030 empty bands, 150 eV screening cutoff): 27 s on 16 vCPUs (AMD EPYC).", "Our DFT code, DD-RSH-CAM single point (10 atoms, 80 k-points): 3.0 min on 16 vCPUs (Intel Xeon).", "Our DFT code, DD-RSH-CAM's screened stand-in single point with band energies (10 atoms, 80 k-points, bands at 6 k-points): 2.4 min on 16 vCPUs (AMD EPYC).", "Our DFT code, r²SCAN single point, 2 runs (10 atoms): 11 s (36 k-points) and 25 s (144 k-points) on 4 vCPUs (AMD EPYC).", "Our DFT code, r²SCAN single point with band energies, 3 runs (10 atoms, 36 k-points): from 12 s (bands at 35 k-points) to 18 s (bands at 66 k-points) on 4 vCPUs (AMD EPYC), summing to 42 s.", "Our DFT code, HSE06 single point with band energies (10 atoms, 80 k-points, bands at 6 k-points): 5.1 min on 16 vCPUs (Intel Xeon).", "Our DFT code, r²SCAN single point with band energies (10 atoms, 135 k-points, bands at 4 k-points): 14 s on 4 vCPUs (Intel Xeon).", "Our DFT code, r²SCAN DFPT Γ-point phonons, permittivity and Born charges with their ground state (10 atoms, 135 k-points, 600-point k-mesh for the density and further k-points of its own for the field's response): 2.2 min on 16 vCPUs (Intel Xeon).", "pydefect, finite-size charge corrections, 5 runs: 2 to 3 s each on 4 vCPUs (AMD EPYC), summing to 12 s.", "Its runs, timed or not, include those on the perfect crystal, and the semilocal search for the defect's structures."]}}